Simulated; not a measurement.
{"material": "amorphous Si₄₀Al₃₁Hf₂₉ oxynitride with 13% N", "nominal_atomic_percent": {"Al": 11.35, "Hf": 10.61, "N": 8.24, "O": 55.16, "Si": 14.64}, "how_its_cells_were_made": "The learned potential PET-MAD-S 1.6 cooled 6 melts of about 100 atoms (starting temperature 4000 to 4500 K) at 88 to 98 K/ps, with its pressure corrected to DFT's, to 45% of their starting temperature, and then to 300 K in a few ps. VASP, in r²SCAN+rVV10 without spin, then relaxed each glass's atoms and volume at 0 K. Springs kept the hot anions from pairing. So fast a quench leaves more disorder than a real glass has, and the composition may really crystallise or unmix.", "cell": "Number 5 of 6. One cell's values scatter about the glass's.", "atoms_in_the_cell": {"Al": 12, "Hf": 10, "N": 8, "O": 54, "Si": 14}, "structure": {"method": "A learned potential's quench, last relaxed in r²SCAN+rVV10 by our DFT code.", "cubic_cell_side_angstrom": 10.664, "positions_angstrom": {"Al": [[1.95, 7.93, 4.03], [9.46, 7.82, 2.09], [8.54, 5.38, 6.87], [0.55, 6.02, 8.22], [7.72, 2.31, 6.11], [5.86, 6.71, 5.62], [2.9, 6.0, 0.01], [5.12, 4.06, 1.61], [1.1, 7.96, 10.19], [9.44, 3.54, 2.26], [5.59, 9.44, 7.67], [2.36, 2.24, 5.78]], "Hf": [[0.53, 4.47, 5.18], [0.63, 0.26, 9.18], [9.02, 8.15, 8.25], [7.1, 8.74, 0.74], [4.99, 9.43, 4.71], [7.91, 5.61, 0.1], [5.56, 1.05, 10.32], [10.62, 0.1, 2.07], [2.78, 9.49, 1.59], [2.07, 8.55, 7.03]], "N": [[0.47, 7.98, 8.44], [0.57, 2.41, 5.36], [4.32, 5.35, 2.69], [7.62, 0.94, 9.87], [9.7, 4.82, 0.95], [1.25, 5.84, 9.89], [3.01, 7.87, 10.61], [4.67, 2.14, 2.06]], "O": [[5.8, 8.32, 6.3], [3.31, 7.78, 2.78], [8.25, 2.55, 1.33], [5.64, 7.49, 3.98], [1.08, 9.71, 0.19], [10.01, 4.39, 3.69], [10.2, 1.17, 0.18], [7.17, 5.72, 5.99], [8.89, 8.23, 6.28], [6.01, 2.4, 6.45], [2.13, 6.3, 7.22], [6.5, 5.23, 9.23], [10.23, 0.07, 4.04], [10.37, 2.06, 2.72], [4.26, 10.19, 2.79], [2.1, 0.88, 2.0], [9.06, 3.22, 9.48], [1.83, 5.96, 4.06], [6.21, 0.29, 3.99], [9.98, 5.99, 5.91], [4.05, 4.69, 8.14], [1.9, 5.54, 1.53], [0.33, 4.35, 7.61], [3.89, 8.76, 8.16], [3.09, 8.77, 5.19], [9.02, 9.47, 1.59], [6.29, 0.04, 1.34], [2.56, 4.07, 5.9], [4.34, 5.98, 5.85], [0.06, 7.31, 0.92], [8.74, 3.61, 6.95], [3.2, 1.54, 4.39], [3.4, 1.91, 7.13], [0.77, 8.09, 5.42], [5.68, 9.01, 9.8], [7.96, 7.69, 9.92], [9.2, 6.06, 8.37], [1.2, 9.06, 2.76], [4.24, 4.87, 0.04], [6.68, 4.66, 1.24], [3.74, 10.4, 10.51], [1.74, 10.33, 7.67], [5.47, 7.74, 1.41], [5.31, 2.89, 9.75], [4.93, 10.58, 6.28], [7.95, 7.08, 1.6], [9.62, 7.47, 3.73], [8.37, 1.12, 7.16], [5.34, 0.57, 8.41], [9.55, 10.12, 8.77], [8.55, 2.15, 4.61], [7.34, 9.54, 7.99], [0.19, 1.9, 8.24], [2.37, 3.49, 2.92]], "Si": [[4.9, 1.39, 7.01], [9.9, 7.53, 5.27], [8.11, 0.24, 8.42], [10.09, 1.67, 4.36], [3.32, 5.22, 6.78], [0.4, 5.67, 0.68], [5.48, 0.66, 2.62], [4.06, 8.92, 9.79], [3.03, 1.97, 2.84], [9.94, 3.2, 8.08], [2.66, 5.09, 2.94], [4.78, 7.0, 2.67], [8.77, 1.99, 10.6], [5.12, 4.44, 9.33]]}}, "density": {"method": "The volume that VASP's r²SCAN+rVV10 gave after the learned potential's quench.", "known_error": "It was 4% from the measured density (root mean square) in 45 oxide glasses and dense films.", "g_per_cm3": 4.76}, "thermal_conductivity": {"method": "Calculated by the harmonic theory of Allen and Feldman, in r²SCAN+rVV10 without spin, by our plane-wave PAW DFT code. That relaxed the cell's atoms again at its volume, to 0.003 eV/Å, and found its force constants by perturbation theory, at 500 eV and Γ. They were interpolated to 4×4×4 wavevectors, with the long-ranged forces of the Born charges. A mode's diffusivity sums its couplings to the others by the heat flux, and we gave that sum's delta function a Gaussian's standard deviation of 1.5 meV, which is four spacings of the lower half of the modes. The modes have Bose–Einstein statistics, and the structure is frozen at every temperature. Anharmonicity, the long free paths of sound waves, any electrons' heat and a film's interfaces are left out.", "known_error": "It usually reads low, and it failed its check on films. For about 55 bulk oxide glasses at room temperature, it gave a median 0.8 of the measured value, and 0.65 to 1.1 for eight in ten. About a quarter of those were measured as diffusivities, which we multiplied by our own heat capacities. For 19 oxide and nitride films the median was 0.8 too, but that range was 0.5 to 1.6, and it predicted the changes between one laboratory's films no better than assuming none. In–Zn and In–Ga–Zn oxides read 0.45 to 0.75, and no oxide of Hf or Zr could be checked. Other temperatures are nearly unchecked, and the cold values can be much lower still, as Si₃N₄'s was at 100 K.", "at_300_k_w_per_m_k": 0.776, "along_x_y_and_z_at_300_k_w_per_m_k": [0.771, 0.747, 0.81], "by_temperature_w_per_m_k": {"100 K": 0.341, "150 K": 0.498, "200 K": 0.618, "250 K": 0.708, "300 K": 0.776, "400 K": 0.867, "500 K": 0.922, "600 K": 0.956}}, "dielectric_response": {"method": "Perturbation theory in r²SCAN+rVV10 by our DFT code, on a shifted 2×2×2 mesh, with the ions' part from the harmonic modes at Γ. One soft mode can dominate that part in a cell.", "known_error": "These weren't themselves checked against measurements. In 356 oxide cells both constants were a median 2% above those of a method in VASP, whose static constant erred by about 25% against measured oxides. That one was 1.6 to 1.8 times too high for five of nine films with much La or Zr, and only 0.4 to 0.6 of the four highest measured constants, those of Nb₂O₅, SrTa₂O₆, LaLuO₃ and a bismuth borate.", "electronic_dielectric_constant": 3.2, "static_dielectric_constant": 9.05, "mean_born_charges_e": {"Al": 2.83, "Hf": 4.54, "N": -2.26, "O": -1.99, "Si": 3.28}}, "run_times": ["r²SCAN+rVV10 relaxation, perturbation theory with a field and Allen–Feldman sums in our DFT code (98 atoms): 463 s on 16 vCPUs (AMD EPYC)."]}